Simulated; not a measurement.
{"formula": "TbWC2", "space_group": "Pnma", "property": "electric field gradients and quadrupole couplings", "method": {"name": "r²SCAN", "program": "our DFT code", "known_error": "In our tests on 74 crystals, 83 quadrupole couplings of various elements lay typically 10% from the measured ones, and within 25% four times in five, though small ones can be far off."}, "notes": ["The gradients are for atoms at rest. Vzz is the tensor's principal value of largest size. A site's number counts its element's sites in the structure's order.", "Spin–orbit coupling is left out, which can move the gradients at and beside W. In our tests it moved some heavy elements' by next to nothing, and Bi's in Bi₂Se₃ by over half.", "We haven't compared a gradient at W with measurement, so the known error doesn't cover it.", "In our tests on five metals of lanthanides with 4f in the core, each relaxed in both codes, our DFT code's and VASP's gradients at atoms other than the lanthanide and Pt differed by up to a quarter, and small ones and their asymmetries by more.", "The remaining notes are on the crystal's structure and ground state.", "Tb is calculated as trivalent, with its 4f electrons held in the core, so their moment and levels are left out. Its PAW file is pslibrary's, regenerated with an added f projector that was set by agreement with VASP.", "The ground state's values with spin–orbit coupling are our DFT code's without it, plus the changes that VASP finds in r²SCAN, since our DFT code can't add it with our PAW files that hold 4f electrons in the core."], "caution": "Some of these results are doubtful; see the notes after them.", "values": {"sites": {"Tb": {"Vzz_1e21_V_per_m2": null}, "W": {"Vzz_1e21_V_per_m2": 18.9, "asymmetry": 0.58}, "C1": {"Vzz_1e21_V_per_m2": -1.92, "asymmetry": 0.05, "Vzz_axis": "towards a neighbouring W"}, "C2": {"Vzz_1e21_V_per_m2": 0.99, "asymmetry": 0.66, "Vzz_axis": "at 66° to its shortest bond (to W)"}}}, "structure": {"cell": {"a": 5.732, "b": 3.391, "c": 10.786}, "sites": [["Tb", "4c", 0.0865, 0.25, 0.1371], ["W", "4c", 0.4036, 0.25, 0.8888], ["C", "4c", 0.1596, 0.25, 0.7527], ["C", "4c", 0.2188, 0.25, 0.4819]], "relaxed_in": "r²SCAN", "starting_structure": "a calculated one from the Materials Project"}, "ground_state": {"method": "r²SCAN", "program": "our DFT code", "energy_above_hull_meV_per_atom": 5, "magnetic_order_without_4f_moments": "none"}, "notes_on_the_results": {"notes": ["In 10²¹ V/m², Vzz comes out as −3.52 (asymmetry 0.26) at Tb. That isn't given as a value, since the 4f electrons are frozen as a round shell, which leaves out their own gradient.", "By Löwdin's projections, C1's p orbital along the axis of Vzz holds 1.19 electrons, and the two across it 1.08 each on average; C2's p orbital along the axis of Vzz holds 1.08 electrons, and the two across it 1.16 each on average. These counts move charge from anions to cations, so they compare only between sites with like neighbours, and to about 0.03 electron. In our tests an imbalance of under 0.2 electron followed the gradient poorly.", "At W, a coarser mesh of k-points may change the gradient by up to a quarter, or by 0.04 × 10²¹ V/m² where it is small."]}, "run_times": {"this_property": ["Our DFT code, r²SCAN single point with electric field gradients, 2 runs (16 atoms): 11 s (448 k-points) and 17 s (896 k-points) on 16 vCPUs (AMD EPYC).", "Our DFT code, r²SCAN single point (16 atoms, 448 k-points): 12 s on 16 vCPUs (AMD EPYC).", "Together these used 11 vCPU-minutes."]}}